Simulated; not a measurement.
{"formula": "Er3Os4Ge13", "space_group": "Pm-3n", "property": "Mössbauer parameters", "of": {"nucleus": "189Os"}, "method": {"name": "r²SCAN", "program": "our DFT code", "known_error": "These runs use's own PAW data, which differ from the ground state's."}, "notes": ["The parameters are for atoms at rest. Velocities are for the γ ray of 36.2 keV. The coupling is eQVzz, for the ground level's tabulated quadrupole moment Q of +860 mb (Stone, IAEA, INDC(NDS)-0833, 2021).", "The isomer shift is against a source of ¹⁸⁹Ir, from the density at the nucleus by a straight line that is fitted to the measured shifts of 5 sites. So few sites, none of them in an alloy, make the known error itself unsure, and three of them are complex ions, which we calculated in salts of our own choice. We haven't compared this nucleus's calculated couplings with measured ones. Any hyperfine field from the 4f moments of Er is left out.", "Spin–orbit coupling is left out, which can move the gradients at and beside Os. In our tests it moved some heavy elements' by next to nothing, and Bi's in Bi₂Se₃ by over half.", "The remaining notes are on the crystal's structure and ground state.", "Er is calculated as trivalent, with its 4f electrons held in the core, so their moment and levels are left out. Its PAW file is pslibrary's, regenerated with an added f projector that was set by agreement with VASP.", "The ground state's values with spin–orbit coupling are our DFT code's without it, plus the changes that VASP finds in r²SCAN, since our DFT code can't add it with our PAW files that hold 4f electrons in the core."], "structure": {"cell": {"a": 8.993}, "sites": [["Er", "6c", 0.25, 0, 0.5], ["Os", "8e", 0.25, 0.25, 0.25], ["Ge", "2a", 0, 0, 0], ["Ge", "24k", 0, 0.1436, 0.2963]], "relaxed_in": "r²SCAN", "starting_structure": "a calculated one from the Materials Project"}, "values": {"sites": {"Os": {"isomer_shift_mm_per_s": 0.31, "quadrupole_coupling_mm_per_s": 2.02, "Vzz_1e21_V_per_m2": 2.83, "asymmetry": 0, "Vzz_axis": "along ⟨111⟩"}}}, "ground_state": {"method": "r²SCAN", "program": "our DFT code", "energy_above_hull_meV_per_atom": 32, "magnetic_order_without_4f_moments": "none"}, "notes_on_the_results": {"notes": ["By Löwdin's projections in our DFT code, Os's d orbitals hold 7.23 electrons, and dxy + dx²−y² − (dxz + dyz)/2 − dz² is +0.15, with z along the axis of Vzz. These counts move charge from anions to cations, so they compare only between sites with like neighbours, and to about 0.03 electron. A positive imbalance makes Vzz more positive, but uneven p orbitals, which aren't counted, often outweigh it."]}, "run_times": {"this_property": ["Our DFT code, r²SCAN single point with electric field gradients (40 atoms, 128 k-points): 65 s on 4 vCPUs (Intel Xeon).", "Our DFT code, r²SCAN single point with electric field gradients on a coarser k-mesh as a check (40 atoms, 5×5×5 k-mesh): 64 s on 4 vCPUs (Intel Xeon).", "Our DFT code, r²SCAN single point (40 atoms, 128 k-points): 77 s on 16 vCPUs (Intel Xeon).", "Together these used 29 vCPU-minutes."]}}